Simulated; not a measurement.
{"formula": "ErCoSi", "space_group": "Pnma", "property": "altermagnetism and spin splitting", "method": {"name": "r²SCAN", "program": "Our DFT code and BoltzTraP2 26.3.1", "known_error": "Its classing of a given order agreed with a second analysis for all 137 antiferromagnets in our tests, and r²SCAN overstated the largest splitting by 40% in the one metal that we set against photoemission (Yang et al., arXiv:2405.12575)."}, "notes": ["A mean splitting is over a k-mesh with points where symmetry allows no splitting, which in our tests made it typically 5% too low, and can hide most of a small one.", "The class leaves out the moments of the 4f electrons that are held in the core, and so holds only while those have no order of their own.", "The remaining notes are on the crystal's structure and ground state.", "A real form can lie above another if it is made at high pressure or temperature. DFT can also misrank two forms, as r²SCAN puts rutile above anatase, and hcp Co above bcc.", "Er is calculated as trivalent, with its 4f electrons held in the core, so their moment and levels are left out. Its PAW file is pslibrary's, regenerated with an added f projector that was set by agreement with VASP.", "r²SCAN puts the magnetic metals Cr, Fe and Co too low in energy beside many of their compounds, so one that has been made can seem unstable, most of all where that element is among its competing phases.", "r²SCAN can give a metal moments that are too large, or that the real one lacks, and can choose the wrong order."], "caution": "The crystal's structure or ground state is in some doubt; see the notes after the results.", "structure": {"cell": {"a": 6.807, "b": 4.165, "c": 6.856}, "sites": [["Er", "4c", 0.019, 0.25, 0.1929], ["Co", "4c", 0.3473, 0.25, 0.9322], ["Si", "4c", 0.1957, 0.25, 0.6042]], "relaxed_in": "r²SCAN", "starting_structure": "a calculated one from the Materials Project"}, "values": {"is_altermagnet_without_4f_moments": true, "largest_spin_moment_within_a_sphere_without_4f_moments_μB": 0.96, "wave_type": "d", "mean_splitting_in_the_top_1_eV_of_filled_states_eV": 0.043, "mean_splitting_in_the_bottom_1_eV_of_empty_states_eV": 0.06, "largest_splitting_in_those_filled_states_eV": 0.227, "largest_spin_polarisation_of_a_current_percent": 17, "is_clearly_below_other_sorts_of_order": null, "best_other_order_less_best_altermagnet_meV_per_magnetic_atom": 14}, "ground_state": {"method": "r²SCAN", "program": "our DFT code", "energy_above_hull_meV_per_atom": 17, "magnetic_order_without_4f_moments": "antiferromagnetic"}, "notes_on_the_results": {"notes": ["In the calculated order, spins are parallel out to 4.17 Å, and opposed in all of the Co–Co pairs at 4.22 Å and in none at 5.25 Å. The real crystal's pattern can be another.", "It is an altermagnet, of d-wave type. No translation or inversion takes one spin's atoms to the other's, but a twofold screw rotation does. So the two spins' bands are split, with a sign that changes across two surfaces through Γ. Of the orders that were searched, the best that isn't an altermagnet lies 19 meV per Co higher. That compares the best order of each sort on the structure and k-points of the search's rougher runs, and so leaves out what each gains by relaxing. An order that alternates from cell to cell is no altermagnet. For each of the 7 distinct ways to double the cell, the one that is most like this order was also run, with no atom moved from this order's own relaxed structure. The lowest of those, which alternates across the (011) planes, lies 14 meV per Co higher. The energy that is given for the best other order counts the lowest of the doubled cells too.", "The splittings leave out spin–orbit coupling, and are between each band and the same band of the other spin at its k-point. The largest splitting found in the top 1 eV of the filled states is 0.23 eV, between −0.07 and +0.16 eV from the Fermi level, at a point near k = (0.31, 0.5, 0.3). Bands are paired in order of energy, which understates a splitting where they cross. By BoltzTraP2, at 300 K and with one relaxation time for both spins, a current is polarised by up to 17%, one way roughly along [2 0 3] and the other way roughly along [2 0 −3]. Here k is in the reciprocal axes of the conventional cell.", "The remaining notes are on the crystal's structure and ground state.", "The crystal lies 17 meV per atom above another structure of this formula, one built by analogy with a form of TbCoSi, in space group P4/nmm."]}, "run_times": {"this_property": ["BoltzTraP2, band interpolation and Boltzmann transport for one spin (12 atoms, 7 bands, 287 irreducible k-points): 2 s on 16 vCPUs (AMD EPYC).", "Our DFT code, r²SCAN single point, 9 runs (spin-polarised): from 15 s (12 atoms, 192 k-points) to 55 s (24 atoms, 96 k-points) on 16 vCPUs (AMD EPYC), summing to 4.5 min.", "Together these used 72 vCPU-minutes."]}}